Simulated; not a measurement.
{"formula": "Zn2NF", "space_group": "I-42d", "property": "elastic stiffness", "method": {"name": "r²SCAN, from the stresses under strains of about 1% with the atoms relaxed, at 0 K", "program": "dft", "known_error": "In our tests of r²SCAN on semiconductors and insulators without moments, the bulk modulus was typically 6% from the measured one (167 crystals), and the shear modulus 4%, mostly too high (57)."}, "notes": ["The constants are the independent ones, in Voigt's notation, with x along a and y in the plane of a and b.", "The first three moduli are a polycrystal's, as Hill's means of Reuss's and Voigt's bounds, and they give the sound speeds and the Debye temperature. The hydrostatic bulk modulus is a single crystal's, in the limit of zero pressure. The minimum conductivity is Cahill's estimate of what vibrations alone would carry in the same solid fully disordered, at high temperature, and isn't the crystal's.", "An elastically stable crystal can still have unstable vibrations.", "The remaining notes are on the crystal's structure and ground state.", "The gap in r²SCAN is typically 20 to 30% too narrow, by our tests."], "caution": "Some of these results are doubtful; see the notes after them.", "structure": {"cell": {"a": 4.636, "c": 9.806}, "sites": [["Zn", "8d", 0.1866, 0.25, 0.125], ["N", "4a", 0, 0, 0], ["F", "4b", 0, 0, 0.5]], "relaxed_in": "r²SCAN", "starting_structure": "a calculated one from the Alexandria database"}, "values": {"bulk_modulus_GPa": 93.7, "shear_modulus_GPa": 18.0, "young_modulus_GPa": 50.7, "poisson_ratio": 0.41, "elastically_stable": true, "elastic_constants_GPa": {"C11": 92.6, "C12": 90.0, "C13": 86.2, "C33": 159, "C44": 41.3, "C66": 41.5}, "density_g_per_cm3": 5.16, "hydrostatic_bulk_modulus_GPa": 90.9, "bulk_modulus_bounds_GPa": [90.9, 96.5], "shear_modulus_bounds_GPa": [5.7, 30.3], "universal_anisotropy_index": 22, "bulk_over_shear_modulus": 5.22, "young_moduli_along_x_y_z_GPa": [5.1, 5.1, 77.4], "linear_compressibilities_along_x_y_z_per_TPa": [5.14, 5.14, 0.72], "longitudinal_sound_speed_km_per_s": 4.77, "transverse_sound_speed_km_per_s": 1.87, "mean_sound_speed_km_per_s": 2.11, "debye_temperature_K": 267, "minimum_lattice_thermal_conductivity_W_per_m_K": 0.85}, "ground_state": {"method": "r²SCAN", "program": "dft", "energy_above_hull_meV_per_atom": 29, "magnetic_order": "none"}, "notes_on_the_results": {"notes": ["The crystal is so anisotropic that its polycrystal's shear modulus, and what follows from that, is only a rough guide. The stiffness against a strain in the proportions ε₁ = 1, ε₂ = −1 is so near zero that a small error could make the crystal unstable.", "The remaining notes are on the crystal's structure and ground state.", "The crystal lies 29 meV per atom above another structure of this formula, one from our own calculations in space group Pbam."]}, "run_times": {"this_property": ["r²SCAN relaxation in a fixed cell for the elastic constants, 2 runs (8 atoms, 200 k-points, 5 steps): 11 to 15 s each on 16 vCPUs (AMD EPYC).", "r²SCAN relaxation in a fixed cell for the elastic constants, 3 runs (8 atoms, 200 k-points): from 7 s (1 step) to 19 s (4 steps) on 4 vCPUs (AMD EPYC), summing to 43 s.", "Together these used 9.8 vCPU-minutes."]}}